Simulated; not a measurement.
{"property": "capture of carriers at a defect's level", "host": "zinc-blende CdTe", "formula": "CdTe", "space_group": "F-43m", "defect": "Rh on a site of Cd", "symbol": "Rh_Cd", "level": "(+1/0)", "series": ["Capture at the levels of Rh_Cd in zinc-blende CdTe", "Capture at the (+1/0) level of Rh_Cd in zinc-blende CdTe, alone and with a neighbouring defect", "Capture at the (+1/0) level of defects on a site of Cd in zinc-blende CdTe", "Capture at the (+1/0) level of Rh on a cation's site, in several hosts"], "method": "Every value is calculated by DFT, and not measured, in our plane-wave PAW DFT code. Each is under its method's name: the screened hybrid HSE06; DD-r²SCAN, which is r²SCAN with a share of 1/ε∞ = 0.133 of unscreened exact exchange; the middle-range hybrid HISS; or plain r²SCAN, whose gap is too narrow. The cell has 216 sites, on r²SCAN's lattice, with one mean-value k-point and smooth cutoffs centred on 360 eV (HSE06 and HISS) and 540 eV (DD-r²SCAN and r²SCAN). The defect's runs and the band edges take large frozen cores for Cd and Te. Each charge's start came from a search of many sites, shapes and spins in r²SCAN and HSE06. HSE06 relaxed those starts. To find two states that a downhill path joins, one charge's structure is then given the other charge and relaxed. Each method relaxed both states at those spins, and followed each along the line through the minima, with closed shells kept unpolarised. Lower electronic states were searched for at both minima's structures, and not at the other points. The points take a looser SCF tolerance than the default, which moved a test's energy by under 0.2 meV. Where the carrier leaves its orbital on the defect, the difference of the two curves is extended as a straight line. Levels have Kumagai and Oba's correction (Phys. Rev. B 89, 195205), and count from that method's own band edges. The ions beyond the cell are added, as a second vibration that a point charge displaces, to the relaxation energies, Huang–Rhys factors, light, barriers and cross-sections. Cross-sections follow Alkauskas, Yan and Van de Walle (Phys. Rev. B 90, 075202), on each method's anharmonic curves. All take HSE06's electron–phonon coupling with the bands within 26 meV of the edge, uncorrected for the cell's charge, and a point charge's Sommerfeld factor at HSE06's harmonic mean mass. That analysis is by our own code. There is no spin–orbit coupling, dispersion term, vibrational entropy or narrowing of the gap by vibrations.", "lab_check": {"result": "This kind missed most of the marks that were set before it was compared with measurements. Only its levels passed. The figures are HSE06's, mostly for Si, Ge and GaN, and no gate oxide or silicon nitride was checked.", "levels": "Passed in HSE06 and DD-r²SCAN, and missed in the other two. 55 of 57 were found, and missed by 0.13 eV on average (10% of the gap), and by up to 0.67. DD-r²SCAN's missed by 0.13, HISS's by 0.18 and r²SCAN's by 0.28. Differences within a host missed by 0.14 eV, which is 90% of their mean size, though those over 0.2 eV had the right sign in 93% of pairs. The only three in oxides (Ga₂O₃ and ZnO) were all about 0.4 eV too shallow (34 to 71% of their depth). HSE06's gaps of GaN and AlN are 8% too narrow, and the other hybrids' 5 to 16% too wide. Oxides' gaps may be further off.", "relaxation_energies": "Missed. 20 were too large by 0.17 eV on average (53% of the measured mean), as an offset and not a factor, and the other hybrids' were larger still. In GaN about 0.07 eV of that comes from how the measured ones are defined. Changes within a host were good to 28%, and those over 0.1 eV had the right sign in 96% of pairs. Ten phonon energies were 37% too low, largely as they leave out the ions beyond the cell.", "light": "Missed. All 16 energies were too low, by 0.45 eV on average (17%; DD-r²SCAN's missed by 12% and HISS's by 11%) and by up to 1.3 in ZnO, though changes over 0.2 eV within a host all had the right sign. Ten widths in GaN were within 11% on average, but their order was unreliable.", "cross_sections": "Missed badly. 30 of 44 got a value. The 16 that release under three times their relaxation energy were off by a median factor of 10, and by up to 10⁵. The other 14 were off by a median factor of about 6,000, and by up to 10¹⁰ or more, nearly all too low, as were all 7 at attractive centres.", "barriers": "Missed. The cross-sections' own had a value for only 11, which missed by 0.02 eV on average, or as much as their size. Of the 16 classical barriers on the curves, 8 were under 0.1 eV, and the rest were 0.12 to 2.3 eV. So a high barrier or a small cross-section here doesn't show that the real capture is slow."}, "known_error": "A random sample, of 69 levels of 25 defects, was repeated in HSE06 in a cell about twice as large, at one k-point. In gaps over 2 eV the levels moved by 0.3% of the gap on average, the relaxation energies by 1.5% of their mean and the barriers by 5% of theirs. In narrower gaps those were 1.3%, 7% and 27%, the last mostly in a few cases. Cross-sections typically moved under twofold, but at worst by over 10⁵ (in Ge). By the later, fuller set of those repeats, about one in nine distances between the minima, and one in seven Huang–Rhys factors, moved by 10% or more. Searching 26 crossings in all coordinates changed their barriers by about 20% of their mean, and lowered 5 by over 0.1 eV. In a small cell, VASP's HSE06 repeated 172 sums of the two relaxation energies to 0.3% of their mean in the wider gaps, and to 0.5% in the narrower. In one more it ended in another electronic state, and was 55% higher. A barrier that rests on an extended curve is rough. Searching 47 defects again, with three times the random moves, found a state that was over 0.1 eV lower at 5 of their 154 stable charges (3%), all in oxides.", "definitions": "Q is the mass-weighted distance along the straight line from the higher charge's minimum (x = 0) to the lower's (x = 1). A charge's relaxation energy is its energy at the other's structure above its own minimum. Its phonon energy is from the cell's curvature along Q about that minimum, and its Huang–Rhys factor counts the phonons in its relaxation. A barrier on the curves is the least classical energy at which the two states meet, with the carrier at its band's edge. Tunnelling or a crossing off the line can make a real activation energy far lower, and a repulsive centre's field adds to it. Marcus's is (released − λ)²/4λ, for the mean relaxation energy λ, where the two are within twofold. A capture is inverted if it releases more than the final charge's relaxation energy. Light's energies are vertical ones, between the level and that band's edge. They're given where they lie in the gap and both charges keep the carrier on the defect, and don't show that it glows. A width is at half height, for a Gaussian. It takes one vibration along the line for all those in the cell, and so is narrower than they would give wherever soft and stiff ones both take part. A cross-section is for direct capture by many phonons alone, into one final structure, and is the coefficient over √(3kT/m), with the density-of-states mass. It leaves out capture through excited or hydrogen-like states, other vibrations, Auger capture and light, so a real one can be far larger. The carrier is taken to be in its band, though many oxides trap holes by themselves. A host's atom between the sites, with an empty site beside it, has sometimes just swung aside by about 1 Å, with its bonds whole. A small v is a vacancy.", "notes_with_values_in_HSE06_unless_they_name_another_method": ["Some of these results are doubtful; see the notes after them."], "band_gap_eV": {"HSE06": 1.51, "DD-r²SCAN": 1.8, "HISS": 1.85, "r²SCAN": 1.17}, "level_above_valence_band_eV": {"HSE06": 0.08, "DD-r²SCAN": 0.16, "HISS": -0.06, "r²SCAN": 0.08}, "distance_between_the_minima_u½Å": {"HSE06": 4.74, "DD-r²SCAN": 4.51, "HISS": 3.73, "r²SCAN": 4.05}, "longest_move_of_an_atom_Å": {"HSE06": 0.16, "DD-r²SCAN": 0.15, "HISS": 0.14, "r²SCAN": 0.12}, "part_of_each_relaxation_energy_from_ions_beyond_the_cell_eV": 0.04, "states": [{"charge": 1, "net_spin_μB": 2, "structure_in_HSE06": "One Rh lies on a 4-fold site of Cd, with 4 Te at 2.59 to 2.64 Å.", "relaxation_is_a_rough_one_from_an_extended_curve_in": "HSE06, DD-r²SCAN, HISS and r²SCAN", "relaxation_energy_eV": {"HSE06": 0.2, "DD-r²SCAN": 0.18, "HISS": 0.16, "r²SCAN": 0.13}, "phonon_energy_meV": {"HSE06": 8, "DD-r²SCAN": 8, "HISS": 7, "r²SCAN": 7}, "Huang_Rhys_factor": {"HSE06": 22.0, "DD-r²SCAN": 20.0, "HISS": 20.0, "r²SCAN": 16.0}}, {"charge": 0, "net_spin_μB": 3, "structure_in_HSE06": "One Rh lies on a 4-fold site of Cd, with 4 Te at 2.68 Å.", "relaxation_energy_eV": {"HSE06": 0.25, "DD-r²SCAN": 0.23, "HISS": 0.22, "r²SCAN": 0.17}, "phonon_energy_meV": {"HSE06": 9, "DD-r²SCAN": 9, "HISS": 10, "r²SCAN": 8}, "Huang_Rhys_factor": {"HSE06": 26.0, "DD-r²SCAN": 24.0, "HISS": 19.0, "r²SCAN": 18.0}}], "electron_capture": {"reaction": "Rh_Cd(+1) + e⁻ → Rh_Cd(0)", "centre": "attractive", "energy_released_eV": {"HSE06": 1.43, "DD-r²SCAN": 1.64, "HISS": 1.9, "r²SCAN": 1.09}, "barrier_rests_on_an_extended_curve_in": "HISS", "barrier_on_the_curves_eV": {"HSE06": 1.09, "DD-r²SCAN": 1.55, "HISS": 1.76, "r²SCAN": 0.86}, "Marcus's_barrier_eV": {"HSE06": 1.64, "DD-r²SCAN": "over 2.5", "HISS": "over 2.5", "r²SCAN": 1.47}, "emitted_light_eV": {"HSE06": 1.18, "DD-r²SCAN": 1.41, "HISS": 1.68, "r²SCAN": 0.92}, "its_width_at_0_K_eV": {"HSE06": 0.13, "DD-r²SCAN": 0.12, "HISS": 0.14, "r²SCAN": 0.11}, "doubts_on_the_cross_section": "In HSE06 the capture releases over three times its relaxation energy, where one vibration gives far too little, and other routes usually take over. The coupling along the line is very weak, as it is where symmetry forbids it, so other vibrations, or a band just past the edge, may carry the capture. An attractive centre often captures much faster through its hydrogen-like states.", "direct_multiphonon_cross_section_at_300_K_cm²": {"HSE06": "under 1e-24", "DD-r²SCAN": "under 1e-24", "HISS": "under 1e-24", "r²SCAN": "under 1e-24"}, "in_HSE06": {"coupling_eV_per_u½Å": 0.0003, "coupling_taken_at": "Rh_Cd(+1)", "Sommerfeld_factor_at_300_K": 4.8}}, "hole_capture": {"reaction": "Rh_Cd(0) + h⁺ → Rh_Cd(+1)", "centre": "neutral", "energy_released_eV": {"HSE06": 0.08, "DD-r²SCAN": 0.16, "HISS": -0.06, "r²SCAN": 0.08}, "barrier_rests_on_an_extended_curve_in": "HSE06, DD-r²SCAN, HISS and r²SCAN", "barrier_on_the_curves_eV": {"HSE06": 0.02, "DD-r²SCAN": 0.0, "HISS": 0.08, "r²SCAN": 0.01}, "Marcus's_barrier_eV": {"HSE06": 0.02, "DD-r²SCAN": 0.0, "HISS": 0.08, "r²SCAN": 0.01}, "absorbed_light_that_frees_the_carrier_eV": {"HSE06": 0.33, "DD-r²SCAN": 0.39, "HISS": 0.17, "r²SCAN": 0.25}, "doubts_on_the_cross_section": "A value over 5.4e-14 cm² passes what s-wave scattering allows at 300 K, so it only shows that the capture is very fast.", "direct_multiphonon_cross_section_at_300_K_cm²": {"HSE06": 2.8e-14, "DD-r²SCAN": 8.7e-14, "HISS": 7.3e-16, "r²SCAN": 5.1e-14}, "its_range_among_the_hybrids_in_decades": 2.1, "in_HSE06": {"coupling_eV_per_u½Å": 0.014, "coupling_taken_at": "Rh_Cd(+1)", "Sommerfeld_factor_at_300_K": 1.0, "coefficient_at_300_K_cm³_per_s": 3.7e-07, "cross_section_cm²": {"150 K": 2.9e-14, "450 K": 2.4e-14}, "its_activation_energy_near_300_K_eV": -0.01}}, "agreement_between_methods": {"the_level_lies": {"in the gap's lower half": "HSE06, DD-r²SCAN and r²SCAN", "outside the gap": "HISS"}, "the_lower_barrier_on_the_curves_is": {"the hole's": "HSE06, DD-r²SCAN, HISS and r²SCAN"}, "the_electron's_capture_is": {"inverted": "HSE06, DD-r²SCAN, HISS and r²SCAN"}, "the_hole's_capture_is": {"not inverted": "HSE06, DD-r²SCAN, HISS and r²SCAN"}, "range_of_λ_among_the_hybrids_as_percent_of_its_mean": 14}, "atoms_in_HSE06": {"orbital_that_takes_the_carrier": "By Löwdin's projections at x = 0.5 and one k-point, which can make like atoms differ, it has 21% on Rh1 (mostly d), 20% on Te1 (mostly p), 10% on Te2 (mostly p) and 10% on Te3 (mostly p), and 10% on the half of the atoms that is furthest from the defect.", "bonds_and_near_distances_that_change_most_Å_from_+1_to_0": ["Te1–Rh1 2.591 → 2.680", "Cd3–Te1 2.938 → 2.853", "Cd4–Te1 2.937 → 2.853", "Cd1–Te2 2.930 → 2.853", "Cd2–Te3 2.928 → 2.853", "Te2–Rh1 2.614 → 2.680"], "columns": "atom | place at x = 0, in Å from the defect's middle | move to x = 1, in Å | moments at x = 0 and 1, in μB | Bader charges likewise", "nearest_atoms": ["Rh1 | 0.00 0.00 0.00 | -0.02 -0.02 0.01 | 1.21 1.85 | 0.04 0.17", "Te1 | -1.41 -1.54 1.53 | -0.16 -0.02 0.03 | 0.07 0.19 | -0.36 -0.50", "Te2 | 1.41 -1.60 -1.51 | 0.12 0.04 -0.02 | 0.14 0.19 | -0.42 -0.50", "Te3 | 1.41 1.51 1.60 | 0.11 0.02 -0.04 | 0.14 0.19 | -0.42 -0.50", "Te4 | -1.50 1.53 -1.54 | -0.07 0.00 0.00 | 0.19 0.18 | -0.46 -0.51", "Cd1 | 3.17 0.00 -3.22 | 0.05 -0.01 -0.01 | 0.00 0.02 | 0.62 0.62", "Cd2 | 3.17 3.22 0.00 | 0.05 0.01 0.01 | 0.00 0.02 | 0.62 0.62", "Cd3 | -3.22 0.03 3.24 | -0.05 -0.05 0.01 | 0.01 0.02 | 0.62 0.62", "Cd4 | -3.22 -3.25 -0.03 | -0.05 -0.01 0.05 | 0.01 0.02 | 0.62 0.62"]}, "curves_in_HSE06": {"columns": "x | Q in u½Å | the cell's energy in eV above its own minimum, of Rh_Cd(+1) | of Rh_Cd(0). Brackets mark a point that the curve leaves out, as one charge's electrons are changing their state there or before it, and a dash one that wasn't obtained.", "points": ["-3.74 | -17.71 | 2.597 | (4.350)", "-2.77 | -13.10 | 1.403 | 2.848", "-1.84 | -8.73 | 0.610 | 1.643", "-0.96 | -4.54 | 0.160 | 0.787", "0.00 | 0.00 | 0.000 | 0.206", "0.25 | 1.18 | 0.010 | 0.116", "0.50 | 2.37 | 0.037 | 0.052", "0.75 | 3.55 | (0.075) | 0.013", "1.00 | 4.74 | (0.117) | 0.000", "1.82 | 8.63 | (0.316) | 0.141", "2.70 | 12.77 | – | 0.602", "3.58 | 16.97 | – | 1.403", "4.51 | 21.35 | – | 2.604"]}, "host_crystal": {"primitive_cell_Å": ["3.2787 -3.2787 0.0000", "-3.2787 0.0000 -3.2787", "3.2787 3.2787 0.0000"], "supercell_matrix": [[-3, -6, -3], [-3, 0, 3], [-3, 0, -3]], "nearest_image_Å": 19.7, "means_over_directions_in_r²SCAN": {"optical_permittivity": 7.52, "static_permittivity": 10.7, "mean_longitudinal_optical_phonon_meV": 20}, "masses_of_one_band_and_valley_in_HSE06": {"electron": {"density_of_states": 0.097, "harmonic_mean": 0.097}, "hole": {"density_of_states": 0.79, "harmonic_mean": 0.22}}}, "notes_on_the_results": {"notes_with_values_in_HSE06_unless_they_name_another_method": ["In HISS the level lies outside the gap, so one of the two charges would give up its carrier to a band."]}, "run_times": ["HSE06 relaxation and search for lower electronic states in our DFT code, 3 runs (216 atoms): 91 to 103 s each on one H100.", "HSE06 in our DFT code: both charges' relaxations, the points of both curves, and the searches for lower electronic states (216 atoms): 705 s on one H100.", "HSE06 relaxation of the perfect supercell, and band edges in the primitive cell, in our DFT code (216 atoms): 21 s on one H100.", "HSE06 electron–phonon couplings with the band edges in our DFT code (216 atoms): 544 s on one H100.", "DD-r²SCAN in our DFT code: both charges' relaxations, the points of both curves, and the searches for lower electronic states (216 atoms): 1,528 s on one H100.", "DD-r²SCAN relaxation of the perfect supercell, and band edges in the primitive cell, in our DFT code (216 atoms): 25 s on one H100.", "HISS in our DFT code: both charges' relaxations, the points of both curves, and the searches for lower electronic states (216 atoms): 930 s on one H100.", "HISS relaxation of the perfect supercell, and band edges in the primitive cell, in our DFT code (216 atoms): 56 s on one H100.", "r²SCAN in our DFT code: both charges' relaxations, the points of both curves, and the searches for lower electronic states (216 atoms): 8,168 s on 32 vCPUs (Intel Xeon 6975P-C).", "r²SCAN relaxation of the perfect supercell, and band edges in the primitive cell, in our DFT code (216 atoms): 107 s on 32 vCPUs (Intel Xeon)."]}